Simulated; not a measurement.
{"formula": "Y3CuGeS7", "space_group": "P6_3", "property": "spin–orbit splittings at the band edges", "method": {"name": "r²SCAN with spin–orbit coupling", "program": "dft", "known_error": "In our tests on 11 semiconductors with no atom heavier than tellurium, r²SCAN's split-off energies were typically 5% under the measured ones (in Carrier and Wei, arXiv:cond-mat/0403409), while its gaps are usually too narrow, and its spin splittings have had only one test against measurement (Sakano et al., arXiv:1205.3005)."}, "notes": ["The bands, and so the gap, were made self-consistent with spin–orbit coupling, with no atom moved.", "Coordinates of k are in the reciprocal axes of the conventional cell.", "The remaining notes are on the crystal's structure and ground state.", "r²SCAN puts Cu's and Ag's filled d levels too high, so such a compound's gap is typically 0.6 to 1.1 eV too narrow, and can close."], "values": {"r²SCAN_gap_without_the_coupling_eV": 2.13, "r²SCAN_gap_with_the_coupling_eV": 2.11, "valence_top_at": "near k = (0, 0, 0.33)", "conduction_bottom_at": "near k = (0, 0, 0.33)", "valence_spin_splitting_meV": 29, "conduction_spin_splitting_meV": 1}, "measured": ["Measured: band gap 2.12 eV (hexagonal, approximate).", "Measured: band gap 2.12 eV (hexagonal, approximate value)."], "structure": {"cell": {"a": 9.844, "c": 5.855}, "sites": [["Y", "6c", 0.1359, 0.3582, 0], ["Cu", "2a", 0, 0, 0.0673], ["Ge", "2b", "1/3", "2/3", 0.4185], ["S", "2b", "1/3", "2/3", 0.7929], ["S", "6c", 0.0987, 0.577, 0.2593], ["S", "6c", 0.1013, 0.2581, 0.5462]], "relaxed_in": "r²SCAN", "starting_structure": "a calculated one from the Materials Project"}, "ground_state": {"method": "r²SCAN", "program": "dft", "energy_above_hull_meV_per_atom": 0, "magnetic_order": "none"}, "notes_on_the_results": {"notes": ["Without the coupling, neither edge is a threefold level that lies clear of the other bands, so no split-off energy is given.", "Spins at the valence edge: the band's two branches lie 29 meV apart. The edge lies 0.179 Å⁻¹ from A, where time reversal makes them meet, and 53 meV higher than the band there. That is more than the splitting, so the edge has been moved by something else, and no linear coefficient describes it. Close to A the band's branches part by 2αk, with α of 0.60 eV Å along [0 0 1] and next to nothing across it, which doesn't count as the edge's.", "Spins at the conduction edge: the band's two branches lie within 1 meV of each other. The edge lies 0.179 Å⁻¹ from A, where time reversal makes them meet, and 254 meV lower than the band there. That is more than the splitting, so the edge has been moved by something else, and no linear coefficient describes it."]}, "run_times": {"this_property": ["r²SCAN+SOC single point with band energies (24 atoms, 36 k-points, with a search for the band edges over many further k-points): 66 s on 16 vCPUs (AMD EPYC)."]}}